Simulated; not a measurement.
{"formula": "Ca5Al2Bi", "space_group": "I4/mcm", "property": "relaxed structure and formation energy", "method": {"name": "r²SCAN", "program": "our DFT code", "known_error": "On alloys and other crystals with few anions or none in our tests, it missed measured formation enthalpies by 0.05 eV per atom and volumes by 1.5% on average. Its competing phases and elements may have used any of our builds. Put on one zero, their energies agreed within 0.13 meV per atom in nine of ten, but about one magnetic run in fifty ended in another state."}, "notes": ["A learned potential took the relaxation's first steps, and DFT finished it. No distortion of lower symmetry was looked for, except any that an order of spins or orbitals brings, so the crystal may be unstable against one.", "The values with spin–orbit coupling rest on a further run, with no atom moved and the spins started along c. All the others leave it out. In our tests on six compounds, our DFT code and VASP differed by 0.01 eV per atom on average in the coupling's effect on the formation energy.", "The hull is built from a list of measured and predicted phases of these elements, in the same method. Most of those were relaxed by a learned potential and then loosely by DFT, which in a few left the potential's cell as it was.", "Without spin–orbit coupling, which lowers free atoms of Tl, Pb, Bi and Po, the cohesive energy is too high.", "The states at the Fermi level are averaged over about 0.1 eV.", "A label such as Ca1 counts that element's sites, in the structure's order.", "The formation energy is relative to fcc Ca, fcc Al and rhombohedral Bi.", "Our list of phases has no other structure of this formula, so none was compared."], "caution": "Some of these results are doubtful; see the notes after them.", "structure": {"cell": {"a": 8.242, "c": 14.775}, "sites": [["Ca", "4c", 0, 0, 0], ["Ca", "16l", 0.174, 0.674, 0.1397], ["Al", "8h", 0.387, 0.887, 0], ["Bi", "4a", 0, 0, 0.25]], "relaxed_in": "r²SCAN", "before_relaxation": {"source": "a calculated one from the Alexandria database", "space_group": "I4/mcm", "cell": {"a": 8.23, "c": 14.897}, "sites": [["Ca", "4c", 0, 0, 0], ["Ca", "16l", 0.1728, 0.6728, 0.1398], ["Al", "8h", 0.3856, 0.8856, 0], ["Bi", "4a", 0, 0, 0.25]]}}, "values": {"formation_energy_eV_per_atom": -0.476, "energy_above_hull_meV_per_atom": 26, "cohesive_energy_eV_per_atom": 2.96, "band_gap_eV": 0.0, "states_at_fermi_level_per_eV_per_atom": 0.53, "unenhanced_sommerfeld_coefficient_mJ_per_K2_per_mol_of_atoms": 1.26, "density_g_per_cm3": 3.07, "volume_Å3_per_atom": 31.36, "magnetic_order": "ferromagnetic", "kind_of_order_is_decided_in_this_method": false, "net_moment_μB_per_formula_unit": 1.8, "formation_energy_with_spin_orbit_eV_per_atom": -0.466, "band_gap_with_spin_orbit_eV": 0.0, "states_at_fermi_level_with_spin_orbit_per_eV_per_atom": 0.61, "dimensions_of_bonding": 3, "is_polar": false, "nearest_neighbours_Å": {"Al–Al": 2.63, "Ca–Al": 3.18, "Ca–Bi": 3.45}, "neighbours": {"Ca1": "4 Al at 3.32 Å, 8 Ca at 3.68 Å and 2 Bi at 3.69 Å", "Ca2": "3 Al (2 at 3.18 and 1 at 3.23 Å), 2 Bi at 3.45 Å and 5 Ca at 3.68 to 4.13 Å", "Al": "1 Al at 2.63 Å and 8 Ca (4 at 3.18, 2 at 3.23 and 2 at 3.32 Å)", "Bi": "10 Ca (8 at 3.45 and 2 at 3.69 Å)"}, "lowest_mixture_of_other_formulas": [{"formula": "Ca8Al3", "space_group": "P-1", "share_of_atoms": 0.426, "formation_energy_eV_per_atom": -0.185, "structure_is_from": "the Materials Project"}, {"formula": "Ca5Bi3", "space_group": "Pnma", "share_of_atoms": 0.333, "formation_energy_eV_per_atom": -1.042, "structure_is_from": "the Materials Project"}, {"formula": "Ca4Al5", "space_group": "P6_3/mmc", "share_of_atoms": 0.241, "formation_energy_eV_per_atom": -0.315, "structure_is_by_analogy": true}], "energy_above_that_mixture_meV_per_atom": 26}, "notes_on_the_results": {"notes": ["The relaxed crystal is itself among the listed phases, one from Alexandria.", "The magnetic order is undecided, since the lowest states are too close to rank with confidence. DFT often gives a metal weak moments that the real one lacks, so this one's may not be real."]}, "run_times": {"relaxation_and_ground_state": ["The learned potential PET-MAD, first guess at the structure, which DFT may not use (16 atoms): 18 s on 4 vCPUs (AMD EPYC).", "Our DFT code, r²SCAN single point, 6 runs (16 atoms): from 10 s (75 k-points, light settings) to 74 s (75 k-points, spin-polarised, light settings) on 4 vCPUs (AMD EPYC), summing to 3.6 min.", "Our DFT code, r²SCAN single point, 7 runs (16 atoms): from 10 s (200 k-points) to 29 s (75 k-points, spin-polarised, light settings) on 16 vCPUs (AMD EPYC), summing to 2.2 min.", "Our DFT code, r²SCAN relaxation, 2 runs (16 atoms, 75 k-points): 9 s (3 steps) and 25 s (spin-polarised, 5 steps) on 16 vCPUs (AMD EPYC).", "Our DFT code, r²SCAN single point with band energies (16 atoms, 200 k-points, bands at 61 k-points, spin-polarised): 33 s on 16 vCPUs (AMD EPYC).", "Our DFT code, r²SCAN single point with density of states (16 atoms, 75 k-points, 600-point k-mesh for the density of states, spin-polarised): 29 s on 16 vCPUs (AMD EPYC).", "Our DFT code, r²SCAN+SOC single point with density of states (16 atoms, 75 k-points, 600-point k-mesh for the density of states): 81 s on 16 vCPUs (AMD EPYC).", "Together these used 98 vCPU-minutes."]}}